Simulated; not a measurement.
{"formula": "MnCu4In", "space_group": "P6_3mc", "property": "surface energy and work function", "of": {"face": "(0 0 0 1)", "terminations": ["3 Cu, with Mn at 1.46 Å beneath it as cut", "In, with Cu at 0.49 Å beneath it as cut"]}, "method": {"name": "r²SCAN on a slab", "program": "dft", "known_error": "In our r²SCAN tests on four faces of Fe and Ni, work functions were 0.25 to 1.0 eV too low, and Fe's mean surface energy matched measurement; other magnets' are untested."}, "notes": ["The slab was started in the crystal's magnetic order, and no other was tried at the face.", "The surface stress is rough: in our test on one face of a metal, it went from 0.8 to 1.9 N/m with the mesh and the thickness.", "The moments are sizes, for each element's outermost atoms, however deep those lie. Each is within a sphere whose radius is about 0.4 of its atom's shortest bond, so a change in that bond at the face changes the value by that alone.", "The cut breaks 28.7 Cu–In (2.87 Å), 14.4 Cu–Cu (2.44 Å), 14.4 Mn–Cu (2.84 Å) and 4.8 Mn–In (2.95 Å) bonds per nm², for the two new faces together.", "The slab's two sides differ, so its energy and stress are their means, and any pair of numbers is in the order of the terminations.", "The slab is bare and stoichiometric. A learned potential (PET-OMat) chose its cut and starting positions, from which r²SCAN relaxed it, with its middle held. A reconstruction may have been missed, and no other thickness was tried.", "The remaining notes are on the crystal's structure and ground state.", "r²SCAN can give a metal moments that are too large, or that the real one lacks, and can choose the wrong order."], "values": {"mean_surface_energy_J_per_m2": 1.53, "work_function_eV": [4.73, 4.58], "mean_tensile_surface_stress_averaged_over_directions_N_per_m": 1.8, "outer_atoms_move_out_from_slab_middle_A": [{"Cu": -0.06}, {"In": -0.08}], "moment_within_spheres_of_topmost_atoms_μB": [{"Mn": 4.23}, {"Mn": 4.23}], "their_moment_within_spheres_in_the_crystal_μB": [{"Mn": 4.2}, {"Mn": 4.2}]}, "structure": {"cell": {"a": 4.91, "c": 7.886}, "sites": [["Mn", "2b", "1/3", "2/3", 0], ["Cu", "2a", 0, 0, 0.0642], ["Cu", "6c", 0.1694, 0.8306, 0.3143], ["In", "2b", "1/3", "2/3", 0.6263]], "relaxed_in": "r²SCAN", "starting_structure": "a calculated one from the Materials Project", "slab": {"atoms": 24, "thickness_A": 15.8, "surface_cell": {"a": 4.91, "b": 4.91, "gamma": 120.0}}}, "ground_state": {"method": "r²SCAN", "program": "dft", "energy_above_hull_meV_per_atom": 0, "magnetic_order": "ferromagnetic"}, "notes_on_the_results": {"notes": ["Another cut of this face gives 1.51 J/m², as the mean of its two sides."]}, "run_times": {"this_property": ["The learned potential PET-OMat, first guess at the structure, which DFT may not use (12 atoms): 6 s on 4 vCPUs (AMD EPYC).", "The learned potential PET-OMat, screening and relaxations of candidate slabs, 3 runs (at most 96 atoms): from 62 s (1 face) to 4.9 min (12 faces) on 16 vCPUs (AMD EPYC), summing to 8.0 min.", "r²SCAN relaxation in a fixed cell (36 atoms, 40 k-points, spin-polarised, cell with vacuum, 4 steps): 7 s on one H100 GPU.", "r²SCAN relaxation in a fixed cell (24 atoms, 64 k-points, spin-polarised, cell with vacuum, 4 steps): 2.0 min on 4 vCPUs (Intel Xeon 6975P-C).", "r²SCAN single point (36 atoms, 77 k-points, spin-polarised, cell with vacuum): 2.8 min on 16 vCPUs (AMD EPYC).", "r²SCAN single point, 2 runs (12 atoms, spin-polarised): 7 s (1,232 k-points) and 9 s (1,188 k-points) on one H100 GPU.", "r²SCAN single point, 2 runs (spin-polarised): 87 s (12 atoms, 1,089 k-points) and 2.0 min (24 atoms, 121 k-points, cell with vacuum) on 4 vCPUs.", "r²SCAN relaxation in a fixed cell, 3 runs (spin-polarised, cell with vacuum, 4 steps): from 37 s (24 atoms, 64 k-points) to 5.3 min (72 atoms, 16 k-points) on 16 vCPUs (AMD EPYC), summing to 8.4 min.", "r²SCAN single point, 4 runs (spin-polarised): from 51 s (24 atoms, 121 k-points, cell with vacuum) to 9.7 min (72 atoms, 36 k-points, cell with vacuum) on 16 vCPUs (AMD EPYC), summing to 18 min.", "Together these used 10 vCPU-hours and 23 s of an H100.", "These runs were for 5 cuts of its faces together."]}}